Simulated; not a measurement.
{"material": "amorphous Al₂SiO₅", "defect": "interstitial Ag", "method": "These results are calculated by density functional theory, in the hybrid HSE06 unless a key names another functional. The film is modelled by 6 periodic cells, with no surface, which were chosen from 8 for a low energy, a wide gap and few dangling bonds. First the learned potential PET-MAD-S 1.6 quenched them from the melt at about 70 K/ps, with springs to keep hot anions from pairing. r²SCAN then aged each by keeping whichever of over 100 local disturbances lowered it, and r²SCAN+rVV10 relaxed it to zero stress. Plain r²SCAN then relaxed its atoms once more. Each site is a random hollow of a cell. The film only relaxes about the defect, and isn't melted or annealed with it, so an impurity that was there during growth may be bonded otherwise. The search can move the defect by a bond or more, and to another place at each charge. Our plane-wave PAW DFT code relaxed each charge at fixed volume and spin, first in r²SCAN (500 eV) from distorted starts and from the neighbouring charges' structures, and then in HSE06 (450 eV) from the best of those, at the k-point (¼, ¼, ¼), with Γ too for the band edges. Spin–orbit coupling and zero-point motion are left out. Charged cells have Kumagai and Oba's correction, and vertical levels that of Gake et al., both in our own code, with the film's dielectric constants from perturbation theory in r²SCAN, at Γ in one to three of its cells.", "known_error": "In our tests, mostly on vacancies, H and main-group guests in oxides and nitrides, a site's thermodynamic level in HSE06 moved by 0.05 eV in VASP at the same structures (root mean square), by 0.2 in a cell four times as large, and by 0.2 with 60% more starts, which moved a mean of six sites by 0.1. Most hardly moved, and a few by 1 eV or more. Those starts moved HSE06's vertical levels by 0.4 eV, and formation energies in both HSE06 and r²SCAN by 0.2, apart from two sites in Si₃N₄. Where we compared them, HSE06's gaps of such cells lay from about 1.5 eV under measured ones (SiO₂ and AlN) to about 1 over (Nb₂O₅), so whether a level near an edge is in a real film's gap isn't settled.", "check_against_measurements": "In HSE06, eleven vertical levels in amorphous oxides were 0.9 eV from measured absorption, photoemission and detrapping energies (root mean square), which misses our bar of 0.6, though an absorption also has the attraction that these leave out. The error in a change was 1.2 eV, against 2.1 for predicting none. HSE06's thermodynamic levels in two silicate glasses failed against redox potentials in melts: under 80% of pairs were in order, and changes were worse than predicting none. A melt compensates each charge and these cells don't, and the errors follow the defect's charge, by about 1 eV for each unit.", "warnings": ["Some of these results are doubtful; see the notes after them."], "definitions": "A level is the Fermi level at which two relaxed charges are equal in energy, whatever barrier lies between them. A vertical level keeps the atoms of its first charge, and has no attraction between electron and hole. Each method's edges are its own highest filled and lowest empty levels of the same cell with nothing added. They can be tail states, and they and the film's own traps can lie on the miscoordinated atoms that a fast quench leaves. U is the level at which a charge gains an electron less that at which it loses one. It is given only at sites where every carrier is on or beside the defect, and the spin on the Ag changes in both steps with no bond between anions made or broken, so its mean needn't be the difference of the mean levels. A carrier counts as spread if under about half of it lies in a sphere of 15 atoms' volume. So small a cell can't hold a shallow, hydrogen-like state. A state with no unpaired electron is spin-restricted. Each method has its own state of each charge, which is the lowest that it found, except that one with a spread carrier has to be 0.7 eV lower to count, and one with a carrier trapped elsewhere 0.5 eV. Charges that weren't tried can be lower, as the film itself can trap further carriers. A bond is any contact within 0.45 Å of the covalent radii's sum that no third atom bridges at over 80°. Formation energies have the Fermi level at the method's own valence edge, and exchange atoms with fcc Ag. They leave out what the glass itself gained, where undoing the defect shows a gain. If the Ag held all the change, its formal valence would be the charge. An atom's spin or share is that in its Voronoi cell.", "charges_tried": ["+2", "+1", "0", "−1"], "charges_left_out_as_too_large_for_the_cell": ["+3"], "site": "4 of 6", "place_angstrom": [-0.22, 10.41, 8.73], "the_host_cells_atoms_by_number_of_bonds_in_r2scan": {"Al": {"4": 18, "5": 10}, "O": {"2": 32, "3": 38}, "Si": {"4": 14}}, "structure_before_relaxing_made_from_the_r2scan_host": {"lattice_angstrom": [[10.926, -0.213, -0.21], [-0.213, 11.129, -0.059], [-0.21, -0.06, 11.373]], "positions_angstrom": {"Al1": [10.0, 1.47, 10.23], "Al2": [3.69, 10.87, 7.32], "Al3": [9.95, 1.62, 2.02], "Al4": [9.82, 5.96, 1.42], "Al5": [5.88, 5.99, 9.34], "Al6": [1.77, 3.12, 2.97], "Al7": [2.98, 7.51, 5.76], "Al8": [1.18, 3.18, 8.48], "Al9": [6.6, 6.09, 1.2], "Al10": [0.77, 9.32, 4.86], "Al11": [3.62, 2.87, 5.67], "Al12": [2.98, 0.71, 4.6], "Al13": [1.22, 1.07, 0.78], "Al14": [10.4, 7.32, 9.22], "Al15": [5.35, 3.77, 0.96], "Al16": [4.93, 5.33, 3.99], "Al17": [-0.33, 4.64, 10.4], "Al18": [6.81, 1.08, 1.18], "Al19": [8.68, 5.69, 7.91], "Al20": [7.74, 8.17, 2.34], "Al21": [1.74, 6.27, 3.67], "Al22": [2.37, 0.58, 9.77], "Al23": [8.44, 3.48, 0.31], "Al24": [7.26, 8.4, 8.08], "Al25": [7.61, 3.24, 8.7], "Al26": [5.52, 8.25, 11.41], "Al27": [3.51, 3.66, 9.93], "Al28": [5.66, 2.2, 3.63], "O29": [5.34, 9.38, 4.23], "O30": [8.39, 2.62, 10.13], "O31": [2.82, 9.08, 6.75], "O32": [9.15, 1.38, 6.06], "O33": [2.52, 2.31, 9.28], "O34": [1.54, 7.72, 4.74], "O35": [0.38, 2.98, 6.96], "O36": [2.25, 2.08, 1.72], "O37": [2.45, 2.41, 4.42], "O38": [8.39, 6.2, 6.28], "O39": [10.24, 5.56, 8.85], "O40": [7.21, 1.9, 4.26], "O41": [5.42, 5.12, 2.27], "O42": [2.62, 6.77, 0.73], "O43": [5.22, 10.34, 6.67], "O44": [9.47, 3.7, 5.05], "O45": [3.12, 6.6, 7.2], "O46": [8.81, 3.63, 7.47], "O47": [6.91, 8.36, 6.22], "O48": [1.99, 10.75, 8.23], "O49": [2.98, 0.13, 0.08], "O50": [5.92, 7.44, 8.49], "O51": [1.88, 10.49, 4.3], "O52": [1.28, 4.69, 0.01], "O53": [6.09, 6.08, 5.01], "O54": [2.08, 4.69, 8.91], "O55": [3.59, 1.15, 6.25], "O56": [0.25, 9.55, 6.5], "O57": [8.29, 6.78, 1.36], "O58": [5.67, 6.51, 10.99], "O59": [0.54, 6.9, 2.2], "O60": [9.47, 4.91, 2.76], "O61": [1.68, 9.13, 0.89], "O62": [0.85, 8.37, 8.78], "O63": [3.99, 8.98, 11.11], "O64": [0.04, 0.26, 2.01], "O65": [6.2, 10.88, 2.12], "O66": [6.89, 9.19, 10.92], "O67": [9.0, 0.02, 10.45], "O68": [-0.01, 2.99, 3.23], "O69": [3.73, 9.89, 2.17], "O70": [4.34, 0.44, 9.05], "O71": [3.47, 6.31, 4.38], "O72": [5.65, 2.29, 1.85], "O73": [9.34, 0.54, 3.49], "O74": [4.63, 0.71, 3.82], "O75": [8.29, 2.04, 1.42], "O76": [6.45, 0.58, 10.73], "O77": [9.64, 4.75, 0.12], "O78": [10.66, 2.08, 0.48], "O79": [7.29, 4.99, 8.88], "O80": [7.94, 7.64, 3.97], "O81": [6.95, 4.37, 0.49], "O82": [-0.22, 7.35, 11.19], "O83": [8.76, 7.52, 8.55], "O84": [-0.18, 3.1, 9.56], "O85": [0.68, 0.74, 10.4], "O86": [4.88, 2.62, 10.56], "O87": [8.56, 9.61, 1.85], "O88": [3.31, 4.0, 6.83], "O89": [7.45, 10.6, 5.13], "O90": [3.81, 4.4, 0.23], "O91": [4.84, 3.52, 4.49], "O92": [6.32, 2.11, 8.43], "O93": [10.36, 9.16, 3.6], "O94": [4.47, 4.92, 8.95], "O95": [2.35, 4.79, 2.47], "O96": [0.8, 5.05, 4.48], "O97": [7.27, 10.08, 8.53], "O98": [6.11, 7.85, 1.74], "Si99": [10.36, 4.15, 3.81], "Si100": [7.41, 10.44, 10.08], "Si101": [6.18, 9.73, 5.6], "Si102": [4.96, 10.42, 3.03], "Si103": [5.49, 1.43, 9.61], "Si104": [7.39, 6.96, 5.29], "Si105": [1.37, 9.35, 7.61], "Si106": [8.31, 0.87, 4.78], "Si107": [9.75, 2.86, 6.38], "Si108": [3.23, 5.19, 7.86], "Si109": [9.76, 10.24, 2.66], "Si110": [2.5, 5.15, 0.87], "Si111": [3.16, 9.81, 0.66], "Si112": [1.21, 7.61, 0.85], "Ag113": [-0.22, 10.41, 8.73]}}, "gap_in_hse06_ev": 5.76, "gap_in_r2scan_ev": 4.61, "levels": [{"charges": "+2/+1", "above_valence_edge_in_hse06_ev": 0.11, "below_conduction_edge_in_hse06_ev": 5.65, "above_valence_edge_in_r2scan_ev": -0.4}, {"charges": "+1/0", "above_valence_edge_in_hse06_ev": 4.47, "below_conduction_edge_in_hse06_ev": 1.29, "above_valence_edge_in_r2scan_ev": 3.51}, {"charges": "0/−1", "above_valence_edge_in_hse06_ev": 4.77, "below_conduction_edge_in_hse06_ev": 0.98, "above_valence_edge_in_r2scan_ev": 3.89}], "vertical_levels": [{"from_charge": "+2", "to_charge": "+1", "above_valence_edge_in_hse06_ev": 1.74, "below_conduction_edge_in_hse06_ev": 4.01}, {"from_charge": "0", "to_charge": "+1", "above_valence_edge_in_hse06_ev": 2.83, "below_conduction_edge_in_hse06_ev": 2.92}, {"from_charge": "0", "to_charge": "−1", "above_valence_edge_in_hse06_ev": 5.91, "below_conduction_edge_in_hse06_ev": -0.15, "notes_on_hse06": ["Here it lies within the conduction band."]}, {"from_charge": "−1", "to_charge": "0", "above_valence_edge_in_hse06_ev": 3.14, "below_conduction_edge_in_hse06_ev": 2.62}], "u_by_charge_in_hse06_ev": {"+1": 4.36, "0": 0.3}, "states_in_hse06": [{"charge": "+2", "unpaired_electrons": 1, "carriers": "on or beside the defect", "lowest_of_the_charges_tried_at_fermi_levels": "below 0.11 eV", "formation_energy_in_r2scan_ev": -0.91, "correction_included_in_hse06_ev": 1.55, "bonds_of_the_added_Ag": "O at 2.16, O at 2.18, O at 2.23, O at 2.55 Å", "atoms_with_most_spin": [{"atom": "Ag113", "spin": 0.45}, {"atom": "O83", "spin": 0.27, "from_the_added_atom_angstrom": 2.2, "bonds": "Al at 1.79, Al at 1.81, Ag at 2.18 Å"}, {"atom": "O97", "spin": 0.14, "from_the_added_atom_angstrom": 2.2, "bonds": "Si at 1.66, Al at 1.80, Ag at 2.23 Å"}], "unpaired_electrons_tried_in_either_method": [1], "starts": {"HSE06": 1, "r²SCAN": 15}, "largest_force_ev_per_angstrom": 0.038, "relaxed_positions_of_atoms_that_moved_over_0.15_angstrom": {"Al1": [10.03, 1.63, 10.23], "Al4": [9.8, 5.88, 1.61], "Al8": [1.12, 3.28, 8.58], "Al14": [10.45, 7.37, 9.06], "Al15": [5.48, 3.85, 1.17], "Al17": [-0.24, 4.96, 10.43], "Al19": [8.57, 5.27, 7.73], "Al25": [7.55, 3.09, 8.74], "Al27": [3.67, 3.59, 10.09], "O31": [2.75, 9.1, 6.62], "O32": [9.16, 1.15, 6.12], "O33": [2.54, 2.48, 9.35], "O35": [0.36, 2.64, 7.16], "O39": [9.9, 5.69, 8.81], "O41": [5.5, 5.22, 2.36], "O42": [2.73, 6.7, 0.84], "O44": [9.59, 3.51, 5.15], "O45": [3.29, 6.63, 7.16], "O46": [8.76, 3.44, 7.47], "O50": [6.07, 7.35, 8.54], "O52": [1.5, 4.66, -0.14], "O54": [1.69, 4.94, 8.54], "O56": [0.2, 9.7, 6.54], "O60": [9.41, 4.86, 2.94], "O61": [1.69, 9.03, 0.74], "O66": [6.97, 9.14, 10.66], "O67": [9.09, 0.09, 10.23], "O77": [9.75, 4.76, 0.24], "O79": [7.13, 4.82, 8.76], "O82": [0.06, 7.06, 10.92], "O83": [9.02, 8.24, 8.42], "O84": [-0.25, 3.35, 9.63], "O85": [0.69, 0.91, 10.33], "O86": [5.05, 2.59, 10.54], "O90": [3.93, 4.31, 0.39], "O92": [6.39, 1.89, 8.38], "O94": [4.24, 5.0, 9.11], "O97": [7.35, 10.2, 8.37], "Si107": [9.79, 2.63, 6.46], "Si112": [1.3, 7.48, 0.76], "Ag113": [-1.59, 10.33, 7.56]}}, {"charge": "+1", "unpaired_electrons": 0, "carriers": "on or beside the defect", "lowest_of_the_charges_tried_at_fermi_levels": "above 0.11 eV and below 4.47 eV", "formation_energy_in_r2scan_ev": -1.31, "correction_included_in_hse06_ev": 0.56, "bonds_of_the_added_Ag": "O at 2.22, O at 2.34, O at 2.54 Å", "unpaired_electrons_tried_in_either_method": [0, 2], "starts": {"HSE06": 1, "r²SCAN": 14}, "largest_force_ev_per_angstrom": 0.039, "relaxed_positions_of_atoms_that_moved_over_0.15_angstrom": {"O93": [10.3, 9.26, 3.74], "Ag113": [-1.57, 10.53, 7.44]}}, {"charge": "0", "unpaired_electrons": 1, "carriers": "on or beside the defect", "lowest_of_the_charges_tried_at_fermi_levels": "above 4.47 eV and below 4.77 eV", "formation_energy_in_r2scan_ev": 2.2, "bonds_of_the_added_Ag": "O at 2.51, Al at 2.85 Å", "atoms_with_most_spin": [{"atom": "Ag113", "spin": 0.44}, {"atom": "Al1", "spin": 0.15, "from_the_added_atom_angstrom": 2.8, "bonds": "O at 1.81, O at 1.83, O at 1.86, O at 1.90, O at 2.02, Ag at 2.85 Å"}], "unpaired_electrons_tried_in_either_method": [1], "starts": {"HSE06": 1, "r²SCAN": 17}, "largest_force_ev_per_angstrom": 0.053, "relaxed_positions_of_atoms_that_moved_over_0.15_angstrom": {"O32": [9.18, 1.51, 5.92], "O34": [1.43, 7.65, 4.81], "O44": [9.52, 3.89, 5.07], "O60": [9.56, 5.05, 2.76], "O67": [8.97, -0.02, 10.65], "O89": [7.42, 10.71, 5.25], "O93": [10.31, 9.29, 3.75], "O96": [0.94, 4.88, 4.34], "Ag113": [-1.19, 11.21, 7.88]}}, {"charge": "−1", "unpaired_electrons": 0, "carriers": "on or beside the defect", "lowest_of_the_charges_tried_at_fermi_levels": "above 4.77 eV", "formation_energy_in_r2scan_ev": 6.1, "correction_included_in_hse06_ev": -0.07, "bonds_of_the_added_Ag": "O at 2.55, Al at 2.67, Al at 2.79 Å", "other_minima": [{"uncorrected_energy_over_this_in_hse06_ev": 0.06, "unpaired_electrons": 0}], "unpaired_electrons_tried_in_either_method": [0], "starts": {"HSE06": 2, "r²SCAN": 13}, "largest_force_ev_per_angstrom": 0.028, "relaxed_positions_of_atoms_that_moved_over_0.15_angstrom": {"Al1": [10.02, 1.33, 10.1], "Al3": [9.78, 1.61, 2.04], "Al4": [9.92, 6.02, 1.23], "Al6": [1.68, 3.26, 3.13], "Al7": [2.84, 7.36, 5.8], "Al8": [1.03, 2.78, 8.46], "Al13": [1.03, 1.24, 0.97], "Al22": [2.35, 0.48, 9.92], "Al28": [5.53, 2.22, 3.53], "O29": [5.46, 9.46, 4.2], "O31": [2.77, 8.88, 6.75], "O32": [9.16, 1.67, 5.86], "O33": [2.52, 2.14, 9.33], "O34": [1.4, 7.6, 4.78], "O35": [0.4, 3.31, 6.9], "O36": [2.12, 2.19, 1.86], "O40": [7.06, 1.97, 4.24], "O44": [9.47, 4.05, 5.05], "O45": [2.79, 6.41, 7.21], "O48": [2.2, 10.56, 8.38], "O49": [3.34, 0.11, 0.06], "O51": [1.94, 10.37, 4.38], "O54": [2.05, 4.41, 8.9], "O56": [0.3, 9.54, 6.65], "O60": [9.62, 5.02, 2.63], "O63": [4.02, 8.83, 11.11], "O64": [-0.03, 0.31, 2.16], "O67": [8.99, -0.06, 10.63], "O68": [-0.18, 2.93, 3.29], "O70": [4.5, 0.46, 8.99], "O73": [9.13, 0.54, 3.48], "O78": [10.48, 2.08, 0.49], "O85": [0.76, 0.63, 10.71], "O88": [3.56, 3.95, 6.85], "O89": [7.41, 10.77, 5.35], "O93": [10.29, 9.33, 3.87], "O95": [2.49, 4.85, 2.45], "O96": [0.95, 4.83, 4.25], "Si105": [1.46, 9.23, 7.72], "Si106": [8.19, 0.99, 4.78], "Si107": [9.77, 3.1, 6.33], "Si108": [3.14, 5.06, 7.89], "Ag113": [-0.63, 11.58, 7.87]}}], "notes_on_the_results": {"warnings": ["HSE06 often shares a hole between two O in silica, as at five of our six sites of Al there, where spin resonance finds it on one."]}}